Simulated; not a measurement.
{"formula": "Ba2AlS4", "space_group": "P-1", "property": "band gap under pressure", "method": {"name": "r²SCAN+rVV10, from cells of slightly less and more volume with the shape and atoms relaxed, at 0 K", "program": "dft", "known_error": "In our tests of r²SCAN on nine mostly stiff crystals without moments, the gap's dE/d ln V was on average 1.0 eV from the measured one and its dE/dP 7 meV per GPa, though a soft crystal's error per GPa can be many times that."}, "notes": ["The remaining notes are on the crystal's structure and ground state.", "The gap in r²SCAN+rVV10 is typically 20 to 30% too narrow, by our tests."], "values": {"gap_slope_with_pressure_meV_per_GPa": -37.5, "gap_slope_with_log_volume_eV": 1.54, "least_direct_gap_slope_with_log_volume_eV": 1.57, "hydrostatic_bulk_modulus_GPa": 41.0}, "structure": {"cell": {"a": 6.19, "b": 9.874, "c": 12.732, "alpha": 104.14, "beta": 90.32, "gamma": 91.25}, "sites": [["Ba", "2i", 0.2361, 0.0753, 0.384], ["Ba", "2i", 0.2502, 0.4209, 0.1026], ["Ba", "2i", 0.255, 0.9017, 0.853], ["Ba", "2i", 0.2567, 0.6239, 0.4735], ["Al", "2i", 0.1779, 0.8023, 0.1182], ["Al", "2i", 0.3188, 0.2021, 0.6965], ["S", "2i", 0.076, 0.3456, 0.3127], ["S", "2i", 0.1849, 0.2313, 0.8648], ["S", "2i", 0.235, 0.3305, 0.584], ["S", "2i", 0.2455, 0.0231, 0.1155], ["S", "2i", 0.2555, 0.6486, 0.9647], ["S", "2i", 0.2677, 0.9717, 0.6117], ["S", "2i", 0.3182, 0.7469, 0.2682], ["S", "2i", 0.4159, 0.3446, 0.3136]], "relaxed_in": "r²SCAN+rVV10", "starting_structure": "a guess, made by putting other elements into another crystal's structure, and relaxing or resizing it with learned potentials"}, "ground_state": {"method": "r²SCAN+rVV10", "program": "dft", "energy_above_hull_meV_per_atom": 0, "band_gap_eV": 2.09, "magnetic_order": "none"}, "notes_on_the_results": {"notes": ["With 2% less and more volume (steps of 0.02 in ln V), and the shape and atoms relaxed, the pressure changes by +0.86 and −0.78 GPa, which is a bulk modulus of 41.0 GPa. Each 1% of volume changes a by 0.27%, b by 0.47% and c by 0.24%, and the angles too.", "The r²SCAN+rVV10 gap changes by −31 meV when squeezed and by +30 meV when stretched, so dE/d ln V is 1.54 eV and dE/dP is −37.5 meV per GPa.", "The least direct gap changes by −33 meV when squeezed and by +30 meV when stretched, so its dE/d ln V is 1.57 eV and its dE/dP is −38.4 meV per GPa."]}, "run_times": {"this_property": ["r²SCAN+rVV10 relaxation in a fixed cell, 9 runs (28 atoms, 60 k-points): from 47 s (1 step) to 3.2 min (5 steps) on 16 vCPUs, summing to 14 min.", "r²SCAN+rVV10 single point with band energies, 3 runs (28 atoms, 18 k-points): from 32 s (bands at 54 k-points) to 58 s (bands at 48 k-points) on 16 vCPUs (Intel Xeon), summing to 2.1 min.", "Together these used 4.3 vCPU-hours."]}}